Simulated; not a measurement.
{"step": "cyclo[CH2CH2CH2CH2CH]* → cyclo[CH2CH2CH2CHCH]* + H*", "face": "Al₃Sc(111)", "about": "Part of a network of reactions for the thermal atomic layer deposition of Al3Sc on itself. The slab was cut from the crystal at rev-vdW-DF2's lattice (a = 4.094 Å), and is 7.3 Å thick, with its lowest 50% of atoms held and Al and Sc outermost. In rev-vdW-DF2 it had the lowest surface energy of 9 endings of 5 low-index faces that aren't polar, each in its smallest cell, at chemical potentials midway between those of the film's equilibria with its two neighbouring solids. In rev-vdW-DF2's tests of this slab with Cl, CO and an adatom, a finer k-mesh than the energies' moved an energy of adsorption by up to 0.03 eV (2.3%), a wider cell (where the site was the same) by 0.04 eV (2.8%), and more held layers by 0.11 eV (7.6%), where the percentages are of those energies' mean size.", "method": "Plane-wave PAW DFT in our DFT code. rev-vdW-DF2 made the structures and vibrations, from starts that learned potentials proposed, and r²SCAN+rVV10, optB88-vdW and RPBE are single points on those structures. optB88-vdW is close kin to rev-vdW-DF2, so their agreement shows little, and RPBE has no dispersion, so it binds large fragments too weakly. A star marks what is adsorbed. Each fragment is alone in its cell on a clean face, where a film that grows is crowded and rough. Energies are electronic, with no zero-point energy unless they say so. The slab is Al48Sc16, with its lowest 32 atoms held, in a cell of 1.16 nm² by 25 Å, with a dipole correction. Its k-mesh is 2×2 shifted for structures and 3×3 shifted for energies, which are extrapolated from a Gaussian smearing of 0.2 eV. Each energy had a search for lower electronic states. rev-vdW-DF2's also tested for a magnet, and the other methods have spin only where it found one. Wavenumbers are with the slab held still, so by the reduced mass the stretch of a bond to one of its atoms is too low, by up to about half where that atom is much the lighter. Reactants and products are each at their lowest found, and apart, from runs that aren't among those timed here. Atoms count as bonded within 1.22 times the sum of their covalent radii plus 0.1 Å, and hollows of different stacking aren't told apart.", "search": "The learned potential PET-MAD began 18 scans and 40 guesses with the bonds half made, and refined the lowest, which it also tried at 24 other places. Another learned potential climbed from 32 copies of the lowest tops. DFT tried 3 of the lowest paths, and a lower one may exist. Moves between sites and conformers are taken to be faster than the step. One calculator jumped between all these structures, which is the likely cause of any warning on its trajectory's energy.", "known_errors": ["Against 15 barriers of small molecules on Ru, Rh, Ir and NiAl, derived from measurements (three are those of functionals that match molecular beams, one of them RPBE), the mean absolute error was 0.41 eV (46% of the mean size) in rev-vdW-DF2, 0.50 (55%) in r²SCAN+rVV10, 0.35 (39%) in optB88-vdW and 0.16 (18%) in RPBE. On average rev-vdW-DF2 put the 7 from the gas 0.56 eV (77%) too low, the 5 splittings on the surface 0.29 eV (31%) too low and the 3 recombinations 0.28 eV (22%) too high. In rev-vdW-DF2, 29 differences between them of over 0.2 eV (0.87 on average) were 58% off, and 86% had the right sign. So rev-vdW-DF2 missed our pass mark (0.2 eV and 25%, with differences under 50% off and 85% right in sign). RPBE met it. Trends between faces are barely tested. No measured case had a halogen, a precursor or a large ligand, or was on Mo or a silicide.", "A random 162 steps were searched again on PET-MAD alone, about three times as hard and from another seed. In rev-vdW-DF2 its top was over 0.1 eV lower (about 14% of a typical barrier) in 24, and that much higher in 11. Only 10 of the lower ones were converged saddles that lead to the products, and those were at most 0.5 eV lower.", "As a test of the program alone, VASP made r²SCAN+rVV10 single points on the same structures for 1099 steps of smaller fragments without spin. Its barriers differed from our DFT code's by a mean 0.004 eV (0.6% of their mean size), and by at most 0.03."], "outcome": "The top is a saddle that was converged on DFT's forces, with a negative curvature along its mode. DFT relaxations from its two sides gave the structures before and after it. Those could stop at 0.05 eV/Å, so either may be a shelf and no true minimum.", "top_above_the_reactants_eV": {"rev-vdW-DF2": 0.64, "r²SCAN+rVV10": 0.72, "optB88-vdW": 0.64, "RPBE": 0.69, "range": "0.08 eV, 12% of their mean size (0.08 eV without RPBE)"}, "reaction_energy_eV": {"rev-vdW-DF2": -0.01, "r²SCAN+rVV10": -0.06, "optB88-vdW": -0.02, "RPBE": 0.23, "range": "0.29 eV, of values near zero (0.05 eV without RPBE)", "signs": "differ, but only by RPBE's"}, "rates": {"about": "By transition-state theory, at kT/h over the highest in free energy of the top and the two sides, with no tunnelling, diffusion or count of equivalent paths. Where two fragments meet, a constant is per site, and is to be multiplied by both coverages. The adsorbate's atoms vibrate harmonically on a rigid slab, with imaginary modes and those under 50 cm⁻¹ raised to that, which understates the entropy of what is loosely bound.", "°C": [200, 300, 400], "forward": {"rev-vdW-DF2_zero_point_change_to_the_top_eV": -0.17, "rev-vdW-DF2_prefactor_over_the_top_at_300_°C_per_s": "9.2e+12", "log10_rate_constant_per_s": {"rev-vdW-DF2": [7.9, 8.9, 9.5], "r²SCAN+rVV10": [7.0, 8.1, 8.9], "optB88-vdW": [7.9, 8.8, 9.5], "RPBE": [7.3, 8.4, 9.1], "range": [0.9, 0.8, 0.6], "range_without_RPBE": [0.9, 0.8, 0.6]}}, "backward": {"rev-vdW-DF2_zero_point_change_to_the_top_eV": -0.01, "rev-vdW-DF2_prefactor_over_the_top_at_300_°C_per_s": "4.8e+13", "log10_rate_constant_per_s": {"rev-vdW-DF2": [6.8, 8.0, 8.9], "r²SCAN+rVV10": [5.4, 6.9, 7.9], "optB88-vdW": [6.6, 7.9, 8.8], "RPBE": [8.7, 9.7, 10.3], "range": [3.3, 2.8, 2.4], "range_without_RPBE": [1.4, 1.1, 1.0]}}}, "in_rev-vdW-DF2": {"apart": {"cyclo[CH2CH2CH2CH2CH]*": "C to 1 Al and 1 Sc; C to 1 Sc; H to 1 Sc", "cyclo[CH2CH2CH2CHCH]*": "C to 1 Al and 1 Sc (×2); H to 1 Sc (×2)", "H*": "H to 2 Al and 1 Sc"}, "along_the_path": {"before": {"eV_against_the_top_on_the_structures_mesh": -0.64, "parting_C3–H5_Å": 1.14, "bonded": "C to 1 Al and 1 Sc; C to 1 Sc; H to 1 Sc"}, "top": {"eV_against_the_top_on_the_structures_mesh": 0.0, "parting_C3–H5_Å": 1.5, "bonded": "C to 1 Sc (×2); H to 1 Al and 1 Sc"}, "after": {"eV_against_the_top_on_the_structures_mesh": -0.46, "parting_C3–H5_Å": 2.67, "bonded": "H to 2 Al and 1 Sc"}}, "at_the_top": {"bonds_to_the_slab_Å": {"C1–Sc(s)": [2.56], "C3–Sc(s)": [2.67], "H5–Al(s)": [1.95], "H5–Sc(s)": [1.99]}, "own_bonds_Å": {"C1–C3": 1.42, "C3–C6": 1.53, "C6–C9": 1.54, "C1–C12": 1.52, "C9–C12": 1.54}, "bader_charge_e": -0.69, "bader_charges_e": {"C1": -0.23, "C3": -0.1, "C6": 0.04, "C9": 0.03, "C12": 0.04}, "work_function_eV": {"clean": 4.43, "with_it": 3.96}, "d_band_centre_of_the_bonded_atoms_when_clean_eV": 1.95, "largest_move_of_a_slab_atom_Å": 0.21, "wavenumbers_cm-1": "814i 44 54 80 122 194 209 285 387 558 636 726 804 815 839 892 910 940 1006 1011 1071 1097 1154 1162 1201 1246 1257 1268 1299 1344 1400 1422 1426 1441 2880 2895 2922 2944 2965 3000 3014 3066", "structure_Å": "C1 0.00 0.00 2.48; H2 -0.70 0.83 2.47; C3 1.39 0.25 2.56; H4 1.76 1.27 2.68; H5 2.18 0.11 1.29; C6 2.04 -0.86 3.40; H7 3.04 -1.17 3.03; H8 2.17 -0.46 4.42; C9 1.01 -1.99 3.38; H10 1.06 -2.64 4.27; H11 1.17 -2.64 2.50; C12 -0.35 -1.27 3.24; H13 -0.73 -0.98 4.24; H14 -1.12 -1.90 2.78; Sc(s) 0.67 -0.09 0.01; Al(s) 3.56 -0.15 -0.07"}}, "run_times": ["a search for a fragment's poses with the learned potential PET-MAD (78 atoms): 625 s on 16 vCPUs (AMD EPYC).", "a search for a step's saddles with the learned potential PET-MAD (78 atoms): 635 s on 16 vCPUs (AMD EPYC).", "rev-vdW-DF2 search for a saddle and its ends in our DFT code, with the learned potential PET-MAD choosing the steps, 2 runs (78 atoms): 302 to 466 s each on 16 vCPUs (AMD EPYC).", "rev-vdW-DF2 relaxation of a slab in our DFT code (64 atoms): 17 s on 16 vCPUs (AMD EPYC).", "rev-vdW-DF2 single point on a slab in our DFT code, with a search for lower electronic states, 3 runs (64 to 78 atoms): 14 to 223 s each on 16 vCPUs (AMD EPYC).", "r²SCAN+rVV10 single point on a slab in our DFT code, with a search for lower electronic states, 2 runs (64 to 78 atoms): 59 to 107 s each on 16 vCPUs (AMD EPYC).", "optB88-vdW single point on a slab in our DFT code, with a search for lower electronic states, 2 runs (64 to 78 atoms): 23 to 50 s each on 16 vCPUs (AMD EPYC).", "RPBE single point on a slab in our DFT code, with a search for lower electronic states, 2 runs (64 to 78 atoms): 12 to 30 s each on 16 vCPUs (AMD EPYC).", "searches for saddles and their ends with a learned potential, and not DFT (78 atoms): 15 s on one shared H100.", "rev-vdW-DF2 force constants of an adsorbate by finite differences in our DFT code, 3 runs (78 atoms): 316 to 414 s each on 16 vCPUs (AMD EPYC)."]}